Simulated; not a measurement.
{"formula": "Fe2Ni8As", "space_group": "C2/m", "property": "orbital make-up of the electronic states", "method": {"name": "r²SCAN, with Löwdin's projections of the states", "program": "our DFT code", "known_error": "In our tests on 61 crystals, our DFT code and VASP agreed within 0.05 eV on a centre and 1 point on a share nine times in ten, but another choice of orbitals often changes a share by 10 to 60% of itself, and typically moves a centre by 0.1 eV, or by 0.3 for an early metal's d and 0.7 for a metal's p."}, "notes": ["Our DFT code projects the states on free atoms' orbitals, made orthogonal by Löwdin's method, and our own script averages over energy, so counts and shares are approximate.", "A shell's centre is the mean energy of the middle 80% of its filled states, over all its element's atoms, and its marks are the means around their 10% and 90% points. Its count includes its share of the bonds, so a formally empty shell has one too.", "Energies are from the Fermi level, and states are counted down to −12 eV, or −17 for As 4s and As 4p. A shell may have gaps between its marks, so its centre is a mean and needn't be a level. Weight in a distant band can pull a mark far out, and the centre too.", "Densities of states are of both spins, and are converged to about 5%, except beside narrow peaks and in dips. Those at the Fermi level are averaged over about 0.1 eV, so beside a steep edge they take in its tail.", "The rest of the states lies in shells that aren't named, such as most elements' outer s, or in no orbital, as between the atoms. Most metals' empty p shells aren't projected on, so their neighbours' counts and shares take in part of that weight.", "The remaining notes are on the crystal's structure and ground state.", "r²SCAN puts the magnetic metals Cr, Fe and Co too low in energy beside many of their compounds, so one that has been made can seem unstable, most of all where that element is among its competing phases.", "r²SCAN can give a metal moments that are too large, or that the real one lacks, and can choose the wrong order."], "values": {"filled_shells": {"Fe 3d": {"electrons_per_atom": 6.6, "centre_eV": -3.53, "lower_mark_eV": -5.3, "upper_mark_eV": -1.2}, "Ni 3d": {"electrons_per_atom": 8.8, "centre_eV": -2.3, "lower_mark_eV": -4.3, "upper_mark_eV": -0.9}, "As 4s": {"electrons_per_atom": 1.7, "centre_eV": -12.57, "lower_mark_eV": -13.7, "upper_mark_eV": -4.9}, "As 4p": {"electrons_per_atom": 3.9, "centre_eV": -5.57, "lower_mark_eV": -7.8, "upper_mark_eV": -1.8}}, "states_at_the_fermi_level_per_eV_per_atom": 0.74, "mean_states_per_eV_per_atom_in_ranges_from_the_fermi_level": {"−1.5 to 0 eV": 1.46, "−0.3 to 0 eV": 0.7, "0 to 0.3 eV": 0.83, "0 to 1.5 eV": 0.74}, "shares_at_the_fermi_level_percent": {"Ni 3d": 70, "Fe 3d": 14, "As 4p": 4, "As 4s": 1, "the rest": 11}, "states_at_the_fermi_level_per_eV_per_atom_of_its_element": {"Fe 3d": 0.57, "Ni 3d": 0.72, "As 4s": 0.065, "As 4p": 0.33}}, "structure": {"cell": {"a": 12.693, "b": 3.571, "c": 5.569, "beta": 105.09}, "sites": [["Fe", "4i", 0.2763, 0, 0.3547], ["Ni", "4i", 0.0923, 0, 0.4542], ["Ni", "4i", 0.1806, 0, 0.9108], ["Ni", "4i", 0.3573, 0, 0.8093], ["Ni", "4i", 0.455, 0, 0.2758], ["As", "2a", 0, 0, 0]], "relaxed_in": "r²SCAN", "starting_structure": "a calculated one from the Alexandria database"}, "ground_state": {"method": "r²SCAN", "program": "our DFT code", "energy_above_hull_meV_per_atom": 82, "magnetic_order": "ferromagnetic"}, "notes_on_the_results": {"notes": ["Within 1.5 eV of the Fermi level the density of states, per eV and atom and averaged over about 0.1 eV, is highest (2.87) at −1.30 eV. Within 1.5 eV of the Fermi level it is lowest (0.63) at +0.80 eV."]}, "run_times": {"this_property": ["Our DFT code, r²SCAN single point with density of states (11 atoms, 700 k-points, 4,332-point k-mesh for the density of states, spin-polarised): 2.0 min on 16 vCPUs (AMD EPYC)."]}}